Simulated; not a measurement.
{"formula": "TlAgGa2Cl8", "space_group": "R-3", "property": "orbital make-up of the electronic states", "method": {"name": "r²SCAN+rVV10, with Löwdin's projections of the states", "program": "our DFT code", "known_error": "In our tests on 61 crystals, our DFT code and VASP agreed within 0.05 eV on a centre and 1 point on a share nine times in ten, but another choice of orbitals often changes a share by 10 to 60% of itself, and typically moves a centre by 0.1 eV, or by 0.3 for an early metal's d and 0.7 for a metal's p."}, "notes": ["Our DFT code projects the states on free atoms' orbitals, made orthogonal by Löwdin's method, and our own script averages over energy, so counts and shares are approximate.", "A shell's centre is the mean energy of the middle 80% of its filled states, over all its element's atoms, and its marks are the means around their 10% and 90% points. Its count includes its share of the bonds, so a formally empty shell has one too.", "Energies are from the valence-band top, and states are counted down to −12 eV, or −17 for Tl 6s, Tl 6p, Ga 4s, Ga 4p and Cl 3p. A shell may have gaps between its marks, so its centre is a mean and needn't be a level. Weight in a distant band can pull a mark far out, and the centre too.", "The shares of the highest filled and the lowest empty state are means over any states that are degenerate with them. Those within 0.3 eV can differ, since a flatter band nearby can outweigh that state.", "These states are calculated without spin–orbit coupling, which would split Tl 6p.", "The remaining notes are on the crystal's structure and ground state.", "r²SCAN+rVV10 puts Cu's and Ag's filled d levels too high, so such a compound's gap is typically 1 to 2 eV too narrow, and can close.", "With spin–orbit coupling a gap in r²SCAN+rVV10 is usually too narrow, so it needn't be nearer the real one than the gap without."], "caution": "Some of these results are doubtful; see the notes after them.", "structure": {"cell": {"a": 6.299, "c": 26.691}, "sites": [["Tl", "3a", 0, 0, 0], ["Ag", "3b", 0, 0, 0.5], ["Ga", "6c", 0, 0, 0.2517], ["Cl", "6c", 0, 0, 0.3333], ["Cl", "18f", -0.0081, 0.3494, 0.4404]], "relaxed_in": "r²SCAN+rVV10", "starting_structure": "a calculated one from the Alexandria database"}, "values": {"filled_shells": {"Tl 6s": {"electrons_per_atom": 2.0, "centre_eV": -3.39, "lower_mark_eV": -4.5, "upper_mark_eV": -1.2}, "Tl 6p": {"electrons_per_atom": 0.6, "centre_eV": null, "lower_mark_eV": null, "upper_mark_eV": -1.4}, "Ag 4d": {"electrons_per_atom": 9.9, "centre_eV": -1.33, "lower_mark_eV": -3.0, "upper_mark_eV": -0.1}, "Ga 4s": {"electrons_per_atom": 0.9, "centre_eV": -8.5, "lower_mark_eV": -15.4, "upper_mark_eV": -5.8}, "Ga 4p": {"electrons_per_atom": 1.5, "centre_eV": null, "lower_mark_eV": null, "upper_mark_eV": -2.6}, "Cl 3p": {"electrons_per_atom": 5.4, "centre_eV": -2.35, "lower_mark_eV": -4.5, "upper_mark_eV": -1.0}}, "shares_within_0.3_eV_of_the_valence_band_top_percent": {"Ag 4d": 54, "Cl 3p": 42, "Ga 4p": 1, "Tl 6s": 1, "Tl 6p": 1, "the rest": 2}, "shares_within_0.3_eV_of_the_conduction_band_bottom_percent": {"Ga 4s": 27, "Cl 3p": 19, "Tl 6p": 12, "Ga 4p": 1, "the rest": 40}, "shares_of_the_highest_filled_state_percent": {"Ag 4d": 51, "Cl 3p": 46, "Tl 6s": 1, "the rest": 1}, "shares_of_the_lowest_empty_state_percent": {"Tl 6p": 21, "Ga 4s": 19, "Cl 3p": 14, "Ga 4p": 2, "the rest": 44}}, "ground_state": {"method": "r²SCAN+rVV10", "program": "our DFT code", "energy_above_hull_meV_per_atom": 0, "magnetic_order": "none"}, "notes_on_the_results": {"notes": ["Part of Tl 6p lies far down, among the s bands, which pull its lower mark down to −15.3 eV, and can pull its centre too, which comes out at −4.76 eV, so neither is given as a value.", "Part of Ga 4p lies far down, among the s bands, which pull its lower mark down to −15.4 eV, and can pull its centre too, which comes out at −7.73 eV, so neither is given as a value.", "The rest of the states lies in shells that aren't named, such as most elements' outer s, or in no orbital, as between the atoms. At the conduction-band bottom it is so large that the named shells are a poor description. Most metals' empty p shells aren't projected on, so their neighbours' counts and shares take in part of that weight."]}, "run_times": {"this_property": ["Our DFT code, r²SCAN+rVV10 single point with density of states (12 atoms, 5×5×5 k-mesh, 11×11×11 k-mesh for the density of states): 39 s on 16 vCPUs (Intel Xeon)."]}}